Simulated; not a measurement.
{"formula": "La2ZnVO6", "space_group": "P2_1/c", "property": "relaxed structure and formation energy", "method": {"name": "r²SCAN+U (U = 1 eV on V)", "program": "dft", "known_error": "On oxides and halides with a U in our tests, it missed measured formation enthalpies by 0.03 eV per atom and volumes by 1% on average. Its competing phases and elements may have used any of our builds. Put on one zero, their energies agreed within 0.13 meV per atom in nine of ten, but about one magnetic run in fifty ended in another state."}, "notes": ["A learned potential took the relaxation's first steps, and DFT finished it. No distortion of lower symmetry was looked for, except any that an order of spins or orbitals brings, so the crystal may be unstable against one.", "The hull is built from a list of measured and predicted phases of these elements, in the same method. Most of those were relaxed by a learned potential and then loosely by DFT, which in a few left the potential's cell as it was.", "The energies of the metals with a U, and of O₂, F₂ and Cl₂, each have a shift that is fitted to measured formation enthalpies.", "A label such as O1 counts that element's sites, in the structure's order.", "The formation energy is relative to double hcp La, hcp Zn, V's fitted energy and O₂'s fitted energy.", "Its gap is called direct or indirect in the zone of the magnetic cell, which is twice as large as the crystal's primitive cell and folds its bands.", "In our tests on six oxides and oxyhalides of Ti or V with one d electron, the gap in r²SCAN with a U was 0.1 to 0.7 eV too narrow in three, but about 0.8 too wide in the three whose measured gaps are only 0.1 to 0.2 eV.", "r²SCAN+U can choose the wrong magnetic order, or give one to a crystal that really has none.", "A U can give moments to a compound with one d electron that really has none, as it does the metal SrVO₃, and VO₂, whose ions really pair."], "caution": "Some of these results are doubtful; see the notes after them.", "values": {"formation_energy_eV_per_atom": -3.066, "energy_above_hull_meV_per_atom": 1, "band_gap_eV": 1.3, "gap_is_direct": true, "least_direct_gap_eV": 1.3, "density_g_per_cm3": 6.69, "volume_Å3_per_atom": 12.16, "magnetic_order": "antiferromagnetic", "kind_of_order_is_decided_in_this_method": true, "net_moment_μB_per_formula_unit": 0.0, "dimensions_of_bonding": 3, "is_polar": false, "nearest_neighbours_Å": {"V–O": 1.87, "Zn–O": 2.08, "La–O": 2.42}, "neighbours": {"La": "10 O (8 at 2.42 to 2.78 and 2 at 3.16 to 3.17 Å) [2 more O at 3.35 Å]", "Zn": "6 O (2 at 2.08, 2 at 2.09 and 2 at 2.10 Å) [ZnO₆ octahedron]", "V": "6 O (2 at 1.87, 2 at 1.97 and 2 at 1.98 Å) [VO₆ octahedron]", "O1": "1 V at 1.97 Å, 1 Zn at 2.09 Å (V–O–Zn 155°) and 3 La (1 at 2.42, 1 at 2.63 and 1 at 2.76 Å)", "O2": "1 V at 1.98 Å, 1 Zn at 2.08 Å (V–O–Zn 154°) and 3 La (1 at 2.42, 1 at 2.63 and 1 at 2.78 Å)", "O3": "1 V at 1.87 Å, 1 Zn at 2.10 Å (V–O–Zn 154°) and 4 La (2 at 2.44 to 2.57 and 2 at 3.16 to 3.17 Å)"}, "shortest_distances_of_other_pairs_Å": {"La–Zn": 3.24, "La–V": 3.25, "Zn–V": 3.87, "La–La": 3.88}, "lowest_mixture_of_other_formulas": [{"formula": "La11V4O26", "space_group": "P-1", "share_of_atoms": 0.586, "formation_energy_eV_per_atom": -3.459, "structure_is_from": "the Materials Project"}, {"formula": "LaVO3", "space_group": "Pnma", "share_of_atoms": 0.214, "formation_energy_eV_per_atom": -3.264}, {"formula": "ZnO", "space_group": "P6_3mc", "share_of_atoms": 0.2, "formation_energy_eV_per_atom": -1.71, "structure_is_from": "the Materials Project"}], "energy_above_that_mixture_meV_per_atom": 1}, "structure": {"cell": {"a": 5.573, "b": 5.636, "c": 9.528, "beta": 125.62}, "sites": [["La", "4e", 0.2385, 0.0376, 0.7495], ["Zn", "2a", 0, 0, 0], ["V", "2d", 0.5, 0, 0.5], ["O", "4e", 0.1792, 0.2063, 0.4587], ["O", "4e", 0.2502, 0.7199, 0.4561], ["O", "4e", 0.342, 0.015, 0.2651]], "relaxed_in": "r²SCAN+U (U = 1 eV on V)", "before_relaxation": {"source": "a calculated one from the Alexandria database", "space_group": "P2_1/c", "cell": {"a": 5.599, "b": 5.743, "c": 9.617, "beta": 125.37}, "sites": [["La", "4e", 0.2352, 0.0475, 0.7492], ["Zn", "2a", 0, 0, 0], ["V", "2d", 0.5, 0, 0.5], ["O", "4e", 0.169, 0.1991, 0.4552], ["O", "4e", 0.2523, 0.7146, 0.4508], ["O", "4e", 0.3509, 0.0222, 0.2653]]}}, "notes_on_the_results": {"notes": ["The lowest orders that were compared lie within 1 meV per magnetic atom of each other, so in this method the crystal would order only below about 10 K, if at all, unless other pairs of spins couple more strongly.", "Through its 10 O, La shares faces with 2 La, 2 Zn and 2 V, edges with 4 La, 2 Zn and 2 V, and corners with 8 La. Through its 6 O, Zn shares faces with 4 La, edges with 4 La, and corners with 6 V. Through its 6 O, V shares faces with 4 La, edges with 4 La, and corners with 6 Zn.", "Another structure of this formula, one from the Materials Project in space group R-3, lies 8 meV per atom above the crystal.", "Occupations of the d shells' natural orbitals, out of 1 for each spin, with U = 1 eV on V: V, majority 0.98, 0.37, 0.30, 0.21 × 2 and minority 0.32, 0.29, 0.18 × 2, 0.12.", "The electrons with a U may settle in several states, and this is the lowest that a search found in this cell."]}, "run_times": {"relaxation_and_ground_state": ["The learned potential PET-OMat, first guess at the structure, which DFT may not use (20 atoms): 9 s on 4 vCPUs (AMD EPYC).", "r²SCAN+U single point, 5 runs (20 atoms): from 9 s (36 k-points, light settings) to 29 s (36 k-points, spin-polarised) on 4 vCPUs (AMD EPYC), summing to 1.8 min.", "r²SCAN+U single point, 12 runs (spin-polarised): from 8 s (20 atoms, 36 k-points, light settings) to 60 s (40 atoms, 96 k-points) on 16 vCPUs (AMD EPYC), summing to 4.0 min.", "r²SCAN+U search for the lowest filling of the orbitals (20 atoms, 12 k-points, spin-polarised, light settings): 96 s on 4 vCPUs (AMD EPYC).", "r²SCAN+U search for the lowest filling of the orbitals (40 atoms, 8 k-points, spin-polarised, light settings): 18 s on 16 vCPUs (AMD EPYC).", "r²SCAN+U relaxation (20 atoms, 36 k-points, spin-polarised, 7 steps): 20 s on 16 vCPUs (AMD EPYC).", "r²SCAN+U single point with band energies, 2 runs (40 atoms, 96 k-points, spin-polarised): 68 s (bands at 33 k-points) and 2.1 min (bands at 92 k-points) on 16 vCPUs (AMD EPYC).", "Together these used 2.3 vCPU-hours."]}}